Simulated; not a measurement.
{"formula": "LaAuO2", "space_group": "P6_3/mmc", "property": "refractive index and optical absorption", "method": {"name": "r²SCAN by independent particles, moved to HSE06's gap, without excitons, local fields, phonons or spin–orbit coupling", "program": "dft", "known_error": "In our tests on 54 crystals with direct gaps over 1.2 eV, it missed the refractive index measured below the gap by 3% on average, while Abbe numbers were about a quarter too high, and absorption near the edge was often only half the measured."}, "notes": ["If p, d or f levels of Au form a band edge, spin–orbit coupling mixes them, which can brighten a weak or forbidden transition, though not one that parity forbids, and can shrink the spread between polarisations. r²SCAN misplaces the f levels of La, so the transitions from or to them are unreliable.", "The onsets share the error of HSE06's gap. In our tests on 150 semiconductors to which it gave 1 to 4 eV, HSE06 missed the measured gap by 0.3 eV on average, and was up to about 1 eV too narrow in ionic ones.", "The remaining notes are on the crystal's structure and ground state.", "In our tests on compounds of Rh, Ir, Pd, Pt or Au with oxygen or a halogen, the gap in r²SCAN was typically 30 to 50% narrower than HSE06's, which may itself be too wide.", "With spin–orbit coupling a gap in r²SCAN is usually too narrow, so it needn't be nearer the real one than the gap without."], "caution": "Some of these results are doubtful; see the notes after them.", "structure": {"cell": {"a": 3.882, "c": 11.889}, "sites": [["La", "2a", 0, 0, 0], ["Au", "2c", "1/3", "2/3", 0.25], ["O", "4f", "1/3", "2/3", 0.0817]], "relaxed_in": "r²SCAN", "starting_structure": "a calculated one from the Materials Project"}, "values": {"refractive_index_at_long_wavelengths": 2.14, "electronic_permittivity": 4.59, "refractive_index_at_589_nm": 2.22, "refractive_index_at_589_nm_by_polarisation": {"across c": 2.25, "along c": 2.18}, "birefringence_at_long_wavelengths": 0.047, "birefringence_at_589_nm": 0.071, "abbe_number": 19, "onset_of_direct_absorption_at_1_per_μm_eV": 3.94, "onset_above_band_gap_eV": 0.2, "onset_of_direct_absorption_at_10_per_μm_eV": 4.23, "direct_absorption_at_589_nm_per_μm": 0, "efficiency_of_an_ideal_solar_cell_0.5_μm_thick_by_direct_absorption_percent": 0.1}, "ground_state": {"method": "r²SCAN", "program": "dft", "energy_above_hull_meV_per_atom": 62, "magnetic_order": "none"}, "notes_on_the_results": {"notes": ["Every transition is moved up by 0.88 eV, which makes the least direct gap 3.84 eV, as in HSE06. The band gap in HSE06 is 3.74 eV, and without phonons nothing is absorbed between the two.", "The transition across r²SCAN's least direct gap, at M, is forbidden or nearly so: its Kane energy 2|p|²/m is under 0.01 eV. The first transition at that point whose mean Kane energy is 1 eV or more lies 0.40 eV higher.", "Some polarisation reaches 1 per μm at 3.89 eV, and at 4.18 eV all of them do, a spread of 0.29 eV. By axis, it is first reached at 4.18 eV across c and 3.89 eV along c.", "Up to 11 eV, the mean ε₂, smoothed by 0.1 eV, has peaks of 6.6 at 5.1 eV, 4.1 at 7.5 eV and 4.9 at 9.5 eV.", "Spin–orbit coupling, which is left out, narrows the least direct gap by 0.36 eV, and may move the onsets by as much."]}, "run_times": {"this_property": ["HSE06 single point with band energies (8 atoms, 72 k-points, bands at 1 k-point): 10 s on 16 vCPUs (AMD EPYC).", "r²SCAN single point with independent-particle optics (8 atoms, 147 k-points, 97 bands, k·p interpolation between the k-points): 38 s on 4 vCPUs (AMD EPYC).", "r²SCAN single point with independent-particle optics (8 atoms, 147 k-points, 1 k-point for the optics, 39 empty bands): 9 s on 4 vCPUs (AMD EPYC).", "Together these used 5.8 vCPU-minutes."]}}